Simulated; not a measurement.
{"material": "amorphous Ti₀.₉Zn₀.₁O₁.₉ on GaN", "family": "amorphous insulators on GaN and silicon carbide", "design": {"channel": "GaN", "host": "Ti", "guest": "Zn", "share": 0.1, "nitrogen": 0}, "what": "one periodic stack of amorphous Ti₀.₉Zn₀.₁O₁.₉ and GaN(0001), with two interfaces", "formula": "Ga120Ti35Zn4H18N120O83", "method": "Quenched from the melt with the learned potential PET-MAD, and partly relaxed in r²SCAN with the channel's inner planes held. The barriers use this stack's line-up, HSE06 edges for the channel, and dielectric-dependent PBE0 edges for the vibrating glass. The channel is two mirrored halves, whose backs are capped with hydrogen and face each other across a gap.", "check_against_measurements": {"summary": "Barriers for holes were compared with 18 photoemission values from three groups, mostly of simple oxides on GaN. A change of insulator within one group's values was 0.63 eV off, against 1.03 eV for predicting no change, but among the metal oxides alone it was hardly better than predicting no change. Barriers for electrons failed the same check (1.6 eV off, no better than no change), and oxynitrides, the interface's own dipole and the other properties are unchecked.", "properties": {"barrier for holes": {"bar": "missed, with an error in a change of 0.63 eV, where 0.5 was allowed and predicting no change gives 1.03", "least_change_taken_as_resolved": "0.65 eV"}}, "failed": {"barrier for electrons": "an error in a change of 1.63 eV, against a bar of 0.50 and 1.60 for predicting no change"}}, "known_limit": "Against 12 measured cases on GaN and SiC, ten of this method's conduction edges were within about 0.8 eV, as often high as low. MgO's was about 3 eV too low, and that of an oxide of Al and Ti 1.5 eV too high. So a change in the barrier for electrons between insulators was no better than predicting none.", "caveats": ["By our own rule, a cell is partly crystallised if its cations' strongest Bragg peak is over half a perfect crystal's. Glassy ones have 0.15 to 0.4 of it, and some lie between.", "The hybrid's gaps of these glasses can miss those of real films by about 2 eV either way. Silica's is 9.9 eV against a measured 8.9 (Afanas'ev and Stesmans, 2000), and MgO's barriers on GaN are 2.3 eV for holes and 0.1 for electrons, against a measured 1.2 and 2.8 (Supardan and colleagues, 2019)."], "against_photoemission": "This very pair wasn't compared. In the check's TiO₂ on GaN, the insulator's conduction edge over the channel's valence edge is 0.53 eV above one group's measured value, and the barrier for holes is 0.34 eV above one group's measured value. This design may miss by another amount.", "quench_ps": 13.8, "partly_crystallised": false, "strongest_bragg_peak_of_the_cations": 0.352, "barriers_ev": {"electrons": 0.663, "holes": 0.798}, "r2scan_gap_at_one_k_point_ev": 2.266, "largest_force_left_ev_angstrom": 0.207, "structure_from_learned_potential": {"lattice_angstrom": [[9.567, 5.524, 0.0], [-9.567, 5.524, 0.0], [0.0, 0.0, 46.099]], "sites_fractional": [["Ga", 0.0047, 0.5052, 0.6083], ["Ga", 0.1668, 0.8361, 0.6083], ["Ga", 0.0059, 0.0059, 0.6083], ["Ga", 0.169, 0.3375, 0.6077], ["Ga", 0.3353, 0.6751, 0.6093], ["Ga", 0.3375, 0.1745, 0.6076], ["Ga", 0.506, 0.5062, 0.6077], ["Ga", 0.6653, 0.8355, 0.6085], ["Ga", 0.5033, 0.0033, 0.6097], ["Ga", 0.6674, 0.3361, 0.6092], ["Ga", 0.8362, 0.6742, 0.6083], ["Ga", 0.8325, 0.1714, 0.6094], ["N", 0.1694, 0.6717, 0.5938], ["N", 0.3357, 0.0043, 0.5961], ["N", 0.1699, 0.1712, 0.5936], ["N", 0.3373, 0.5074, 0.5959], ["N", 0.5017, 0.838, 0.5943], ["N", 0.5043, 0.3392, 0.5938], ["N", 0.6701, 0.6726, 0.5938], ["N", 0.8355, 0.0038, 0.5964], ["N", 0.6662, 0.1703, 0.5944], ["N", 0.835, 0.5044, 0.5962], ["N", 0.0025, 0.8384, 0.594], ["N", 0.0004, 0.336, 0.595], ["Ga", 0.1673, 0.6674, 0.5521], ["Ga", 0.334, 0.0004, 0.5529], ["Ga", 0.1671, 0.167, 0.5519], ["Ga", 0.3341, 0.5015, 0.5528], ["Ga", 0.5, 0.8339, 0.5524], ["Ga", 0.5009, 0.3341, 0.552], ["Ga", 0.6673, 0.6676, 0.552], ["Ga", 0.8336, 0.0005, 0.553], ["Ga", 0.6662, 0.1669, 0.5525], ["Ga", 0.8333, 0.5004, 0.5529], ["Ga", 0.0004, 0.8339, 0.5521], ["Ga", 0.9997, 0.3334, 0.5525], ["N", 0.0, 0.5, 0.5384], ["N", 0.1667, 0.8333, 0.5384], ["N", 0.0, 0.0, 0.5384], ["N", 0.1667, 0.3333, 0.5384], ["N", 0.3333, 0.6667, 0.5384], ["N", 0.3333, 0.1667, 0.5384], ["N", 0.5, 0.5, 0.5384], ["N", 0.6667, 0.8333, 0.5384], ["N", 0.5, 0.0, 0.5384], ["N", 0.6667, 0.3333, 0.5384], ["N", 0.8333, 0.6667, 0.5384], ["N", 0.8333, 0.1667, 0.5384], ["Ga", 0.0, 0.5, 0.496], ["Ga", 0.1667, 0.8333, 0.496], ["Ga", 0.0, 0.0, 0.496], ["Ga", 0.1667, 0.3333, 0.496], ["Ga", 0.3333, 0.6667, 0.496], ["Ga", 0.3333, 0.1667, 0.496], ["Ga", 0.5, 0.5, 0.496], ["Ga", 0.6667, 0.8333, 0.496], ["Ga", 0.5, 0.0, 0.496], ["Ga", 0.6667, 0.3333, 0.496], ["Ga", 0.8333, 0.6667, 0.496], ["Ga", 0.8333, 0.1667, 0.496], ["N", 0.1667, 0.6667, 0.4821], ["N", 0.3333, 1.0, 0.4821], ["N", 0.1667, 0.1667, 0.4821], ["N", 0.3333, 0.5, 0.4821], ["N", 0.5, 0.8333, 0.4821], ["N", 0.5, 0.3333, 0.4821], ["N", 0.6667, 0.6667, 0.4821], ["N", 0.8333, 1.0, 0.4821], ["N", 0.6667, 0.1667, 0.4821], ["N", 0.8333, 0.5, 0.4821], ["N", 0.0, 0.8333, 0.4821], ["N", 1.0, 0.3333, 0.4821], ["Ga", 0.1667, 0.6667, 0.4396], ["Ga", 0.3333, 1.0, 0.4396], ["Ga", 0.1667, 0.1667, 0.4396], ["Ga", 0.3333, 0.5, 0.4396], ["Ga", 0.5, 0.8333, 0.4396], ["Ga", 0.5, 0.3333, 0.4396], ["Ga", 0.6667, 0.6667, 0.4396], ["Ga", 0.8333, 1.0, 0.4396], ["Ga", 0.6667, 0.1667, 0.4396], ["Ga", 0.8333, 0.5, 0.4396], ["Ga", 0.0, 0.8333, 0.4396], ["Ga", 1.0, 0.3333, 0.4396], ["N", 0.0, 0.5, 0.4257], ["N", 0.1667, 0.8333, 0.4257], ["N", 0.0, 0.0, 0.4257], ["N", 0.1667, 0.3333, 0.4257], ["N", 0.3333, 0.6667, 0.4257], ["N", 0.3333, 0.1667, 0.4257], ["N", 0.5, 0.5, 0.4257], ["N", 0.6667, 0.8333, 0.4257], ["N", 0.5, 0.0, 0.4257], ["N", 0.6667, 0.3333, 0.4257], ["N", 0.8333, 0.6667, 0.4257], ["N", 0.8333, 0.1667, 0.4257], ["Ga", 0.0, 0.5, 0.3833], ["Ga", 0.1667, 0.8333, 0.3833], ["Ga", 0.0, 0.0, 0.3833], ["Ga", 0.1667, 0.3333, 0.3833], ["Ga", 0.3333, 0.6667, 0.3833], ["Ga", 0.3333, 0.1667, 0.3833], ["Ga", 0.5, 0.5, 0.3833], ["Ga", 0.6667, 0.8333, 0.3833], ["Ga", 0.5, 0.0, 0.3833], ["Ga", 0.6667, 0.3333, 0.3833], ["Ga", 0.8333, 0.6667, 0.3833], ["Ga", 0.8333, 0.1667, 0.3833], ["N", 0.1667, 0.6667, 0.3694], ["N", 0.3333, 1.0, 0.3694], ["N", 0.1667, 0.1667, 0.3694], ["N", 0.3333, 0.5, 0.3694], ["N", 0.5, 0.8333, 0.3694], ["N", 0.5, 0.3333, 0.3694], ["N", 0.6667, 0.6667, 0.3694], ["N", 0.8333, 1.0, 0.3694], ["N", 0.6667, 0.1667, 0.3694], ["N", 0.8333, 0.5, 0.3694], ["N", 0.0, 0.8333, 0.3694], ["N", 1.0, 0.3333, 0.3694], ["H", 0.3333, 1.0, 0.3473], ["H", 0.1667, 0.1667, 0.3473], ["H", 0.3333, 0.5, 0.3473], ["H", 0.5, 0.8333, 0.3473], ["H", 0.6667, 0.6667, 0.3473], ["H", 0.6667, 0.1667, 0.3473], ["H", 0.8333, 0.5, 0.3473], ["H", 0.0, 0.8333, 0.3473], ["H", 1.0, 0.3333, 0.3473], ["Ga", 0.993, 0.496, 0.0023], ["Ga", 0.1637, 0.8312, 0.0007], ["Ga", 1.0, 0.9995, 0.001], ["Ga", 0.1618, 0.3304, 0.9991], ["Ga", 0.3304, 0.6651, 0.0006], ["Ga", 0.3308, 0.1664, 0.0009], ["Ga", 0.4977, 0.5029, 0.9998], ["Ga", 0.6647, 0.8348, 0.0002], ["Ga", 0.4986, 0.0007, 1.0], ["Ga", 0.665, 0.3342, 0.0011], ["Ga", 0.8292, 0.6639, 0.0012], ["Ga", 0.8297, 0.1669, 0.9988], ["N", 0.1628, 0.6637, 0.0136], ["N", 0.3316, 0.9988, 0.0143], ["N", 0.1659, 0.168, 0.0144], ["N", 0.329, 0.4975, 0.0134], ["N", 0.4966, 0.8332, 0.014], ["N", 0.4972, 0.3355, 0.0136], ["N", 0.6635, 0.6689, 0.0141], ["N", 0.8328, 0.0017, 0.0131], ["N", 0.6644, 0.1666, 0.0143], ["N", 0.8287, 0.4991, 0.0158], ["N", 0.9964, 0.8298, 0.0143], ["N", 0.9966, 0.3296, 0.0141], ["Ga", 0.1664, 0.6664, 0.0563], ["Ga", 0.3336, 0.9999, 0.0564], ["Ga", 0.1669, 0.1673, 0.0564], ["Ga", 0.3327, 0.4992, 0.056], ["Ga", 0.4998, 0.8336, 0.0562], ["Ga", 0.4998, 0.3339, 0.0562], ["Ga", 0.6662, 0.667, 0.0563], ["Ga", 0.8334, 0.0007, 0.0559], ["Ga", 0.6668, 0.1667, 0.0563], ["Ga", 0.8325, 0.4998, 0.0572], ["Ga", 0.9996, 0.8327, 0.0565], ["Ga", 0.9996, 0.332, 0.0562], ["N", 0.0, 0.5, 0.0702], ["N", 0.1667, 0.8333, 0.0702], ["N", 0.0, 0.0, 0.0702], ["N", 0.1667, 0.3333, 0.0702], ["N", 0.3333, 0.6667, 0.0702], ["N", 0.3333, 0.1667, 0.0702], ["N", 0.5, 0.5, 0.0702], ["N", 0.6667, 0.8333, 0.0702], ["N", 0.5, 0.0, 0.0702], ["N", 0.6667, 0.3333, 0.0702], ["N", 0.8333, 0.6667, 0.0702], ["N", 0.8333, 0.1667, 0.0702], ["Ga", 0.0, 0.5, 0.1127], ["Ga", 0.1667, 0.8333, 0.1127], ["Ga", 0.0, 0.0, 0.1127], ["Ga", 0.1667, 0.3333, 0.1127], ["Ga", 0.3333, 0.6667, 0.1127], ["Ga", 0.3333, 0.1667, 0.1127], ["Ga", 0.5, 0.5, 0.1127], ["Ga", 0.6667, 0.8333, 0.1127], ["Ga", 0.5, 0.0, 0.1127], ["Ga", 0.6667, 0.3333, 0.1127], ["Ga", 0.8333, 0.6667, 0.1127], ["Ga", 0.8333, 0.1667, 0.1127], ["N", 0.1667, 0.6667, 0.1266], ["N", 0.3333, 1.0, 0.1266], ["N", 0.1667, 0.1667, 0.1266], ["N", 0.3333, 0.5, 0.1266], ["N", 0.5, 0.8333, 0.1266], ["N", 0.5, 0.3333, 0.1266], ["N", 0.6667, 0.6667, 0.1266], ["N", 0.8333, 1.0, 0.1266], ["N", 0.6667, 0.1667, 0.1266], ["N", 0.8333, 0.5, 0.1266], ["N", 0.0, 0.8333, 0.1266], ["N", 1.0, 0.3333, 0.1266], ["Ga", 0.1667, 0.6667, 0.169], ["Ga", 0.3333, 1.0, 0.169], ["Ga", 0.1667, 0.1667, 0.169], ["Ga", 0.3333, 0.5, 0.169], ["Ga", 0.5, 0.8333, 0.169], ["Ga", 0.5, 0.3333, 0.169], ["Ga", 0.6667, 0.6667, 0.169], ["Ga", 0.8333, 1.0, 0.169], ["Ga", 0.6667, 0.1667, 0.169], ["Ga", 0.8333, 0.5, 0.169], ["Ga", 0.0, 0.8333, 0.169], ["Ga", 1.0, 0.3333, 0.169], ["N", 0.0, 0.5, 0.1829], ["N", 0.1667, 0.8333, 0.1829], ["N", 0.0, 0.0, 0.1829], ["N", 0.1667, 0.3333, 0.1829], ["N", 0.3333, 0.6667, 0.1829], ["N", 0.3333, 0.1667, 0.1829], ["N", 0.5, 0.5, 0.1829], ["N", 0.6667, 0.8333, 0.1829], ["N", 0.5, 0.0, 0.1829], ["N", 0.6667, 0.3333, 0.1829], ["N", 0.8333, 0.6667, 0.1829], ["N", 0.8333, 0.1667, 0.1829], ["Ga", 0.0, 0.5, 0.2254], ["Ga", 0.1667, 0.8333, 0.2254], ["Ga", 0.0, 0.0, 0.2254], ["Ga", 0.1667, 0.3333, 0.2254], ["Ga", 0.3333, 0.6667, 0.2254], ["Ga", 0.3333, 0.1667, 0.2254], ["Ga", 0.5, 0.5, 0.2254], ["Ga", 0.6667, 0.8333, 0.2254], ["Ga", 0.5, 0.0, 0.2254], ["Ga", 0.6667, 0.3333, 0.2254], ["Ga", 0.8333, 0.6667, 0.2254], ["Ga", 0.8333, 0.1667, 0.2254], ["N", 0.1667, 0.6667, 0.2392], ["N", 0.3333, 1.0, 0.2392], ["N", 0.1667, 0.1667, 0.2392], ["N", 0.3333, 0.5, 0.2392], ["N", 0.5, 0.8333, 0.2392], ["N", 0.5, 0.3333, 0.2392], ["N", 0.6667, 0.6667, 0.2392], ["N", 0.8333, 1.0, 0.2392], ["N", 0.6667, 0.1667, 0.2392], ["N", 0.8333, 0.5, 0.2392], ["N", 0.0, 0.8333, 0.2392], ["N", 1.0, 0.3333, 0.2392], ["H", 0.3333, 1.0, 0.2614], ["H", 0.1667, 0.1667, 0.2614], ["H", 0.3333, 0.5, 0.2614], ["H", 0.5, 0.8333, 0.2614], ["H", 0.6667, 0.6667, 0.2614], ["H", 0.6667, 0.1667, 0.2614], ["H", 0.8333, 0.5, 0.2614], ["H", 0.0, 0.8333, 0.2614], ["H", 1.0, 0.3333, 0.2614], ["Ti", 0.1636, 0.9827, 0.9422], ["Ti", 0.1284, 0.9934, 0.7511], ["O", 0.6013, 0.2334, 0.7575], ["O", 0.3123, 0.1859, 0.7473], ["Ti", 0.1324, 0.3398, 0.9217], ["Ti", 0.2147, 0.5467, 0.7284], ["O", 0.036, 0.9963, 0.9626], ["O", 0.1164, 0.366, 0.7425], ["O", 0.3305, 0.1467, 0.9607], ["Ti", 0.5027, 0.3492, 0.6696], ["O", 0.6598, 0.4792, 0.8581], ["Ti", 0.1242, 0.8405, 0.8803], ["O", 0.528, 0.9796, 0.7616], ["O", 0.4419, 0.4768, 0.7607], ["O", 0.1155, 0.7304, 0.814], ["O", 0.332, 0.7713, 0.6996], ["O", 0.7914, 0.464, 0.9126], ["O", 0.7908, 0.6221, 0.9625], ["Ti", 0.7249, 0.6604, 0.7871], ["O", 0.6167, 0.0321, 0.8523], ["Ti", 0.4752, 0.1465, 0.9361], ["O", 0.706, 0.2597, 0.8138], ["O", 0.3116, 0.4973, 0.914], ["O", 0.487, 0.8135, 0.9177], ["O", 0.5805, 0.757, 0.6991], ["O", 0.0352, 0.7254, 0.6945], ["O", 0.9609, 0.4416, 0.7989], ["O", 0.3449, 0.5146, 0.7096], ["O", 0.0377, 0.1905, 0.6958], ["Ti", 0.6588, 0.5044, 0.9394], ["O", 0.6023, 0.5342, 0.6986], ["O", 0.1413, 0.3183, 0.9594], ["O", 0.8007, 0.1776, 0.6482], ["O", 0.1415, 0.8197, 0.6483], ["O", 0.8341, 0.2394, 0.7592], ["Ti", 0.8221, 0.3285, 0.9402], ["O", 0.6552, 0.6224, 0.9106], ["O", 0.9413, 0.6678, 0.8743], ["O", 0.0676, 0.9209, 0.9072], ["O", 0.7172, 0.4914, 0.7959], ["Ti", 0.4476, 0.636, 0.9344], ["O", 0.0135, 0.802, 0.7483], ["O", 0.3537, 0.218, 0.647], ["Ti", 0.0659, 0.863, 0.8134], ["O", 0.3363, 0.6618, 0.9602], ["O", 0.1688, 0.3179, 0.6469], ["Ti", 0.9131, 0.0272, 0.8837], ["O", 0.1741, 0.8382, 0.9604], ["O", 0.8993, 0.1254, 0.8531], ["O", 0.8155, 0.8314, 0.8707], ["O", 0.3196, 0.9864, 0.7405], ["Zn", 0.2978, 0.7977, 0.9318], ["Ti", 0.4215, 0.5956, 0.7849], ["Ti", 0.8018, 0.3689, 0.7753], ["O", 0.3342, 0.0033, 0.9178], ["O", 0.0407, 0.5343, 0.6473], ["Ti", 0.1129, 0.5657, 0.8174], ["O", 0.6271, 0.8019, 0.6482], ["O", 0.5206, 0.2137, 0.695], ["O", 0.0908, 0.9295, 0.8497], ["O", 0.5219, 0.9993, 0.6498], ["Ti", 0.6062, 0.3509, 0.8234], ["O", 0.5785, 0.0106, 0.7003], ["O", 0.8046, 0.2447, 0.7043], ["Ti", 0.6571, 0.0987, 0.738], ["O", 0.3013, 0.8908, 0.8653], ["O", 0.6548, 0.8514, 0.9603], ["Ti", 0.6757, 0.1744, 0.6727], ["O", 0.047, 0.018, 0.6482], ["O", 0.6513, 0.3277, 0.9606], ["O", 0.4108, 0.0087, 0.808], ["O", 0.3329, 0.2825, 0.6959], ["O", 0.842, 0.719, 0.6477], ["O", 0.1777, 0.0076, 0.7895], ["Ti", 0.9935, 0.5302, 0.8888], ["Ti", 0.6429, 0.9694, 0.9355], ["O", 0.639, 0.1769, 0.9136], ["Ti", 0.7643, 0.6556, 0.8778], ["Ti", 0.6384, 0.3179, 0.888], ["Ti", 0.5247, 0.6067, 0.7247], ["O", 0.0859, 0.5399, 0.7039], ["O", 0.0784, 0.5217, 0.8564], ["Ti", 0.1639, 0.1911, 0.6703], ["O", 0.782, 0.0103, 0.9082], ["O", 0.9371, 0.4527, 0.9645], ["Ti", 0.4885, 0.8441, 0.6759], ["O", 0.5152, 0.3186, 0.9148], ["O", 0.3315, 0.7124, 0.6488], ["O", 0.7965, 0.1635, 0.9584], ["O", 0.5824, 0.6619, 0.8063], ["O", 0.9897, 0.385, 0.914], ["O", 0.2675, 0.5548, 0.8059], ["O", 0.8052, 0.3247, 0.8692], ["Ti", 0.0182, 0.6507, 0.7327], ["O", 0.8508, 0.8254, 0.6935], ["O", 0.4564, 0.2636, 0.8015], ["Ti", 0.9371, 0.2101, 0.7245], ["Ti", 0.4311, 0.1168, 0.7752], ["Zn", 0.2759, 0.3327, 0.7373], ["Ti", 0.0102, 0.8549, 0.6729], ["Ti", 0.7767, 0.1883, 0.8446], ["O", 0.6995, 0.7112, 0.7504], ["Ti", 0.1552, 0.6712, 0.6699], ["O", 0.7845, 0.0326, 0.7317], ["O", 0.1708, 0.6659, 0.7523], ["O", 0.5105, 0.0126, 0.9593], ["Zn", 0.3638, 0.8337, 0.742], ["O", 0.5143, 0.2094, 0.857], ["O", 0.136, 0.6879, 0.905], ["Ti", 0.3458, 0.1215, 0.711], ["O", 0.8816, 0.7918, 0.804], ["O", 0.6436, 0.3159, 0.6499], ["O", 0.1635, 0.0115, 0.6972], ["O", 0.0724, 0.1767, 0.9024], ["Ti", 0.6838, 0.6959, 0.671], ["O", 0.5084, 0.5256, 0.9589], ["O", 0.4147, 0.6861, 0.7521], ["O", 0.0141, 0.0579, 0.7469], ["Ti", 0.4474, 0.0217, 0.8457], ["O", 0.8637, 0.5044, 0.7469], ["O", 0.5524, 0.5152, 0.6471], ["Zn", 0.835, 0.8889, 0.7323]]}, "structure_after_r2scan": {"lattice_angstrom": [[9.567, 5.524, 0.0], [-9.567, 5.524, 0.0], [0.0, 0.0, 46.099]], "sites_fractional": [["Ga", 0.0049, 0.5018, 0.6086], ["Ga", 0.1673, 0.8323, 0.6081], ["Ga", 0.0052, 0.0022, 0.6086], ["Ga", 0.1674, 0.3333, 0.6084], ["Ga", 0.3348, 0.6706, 0.6089], ["Ga", 0.3361, 0.1718, 0.6076], ["Ga", 0.5057, 0.5025, 0.608], ["Ga", 0.6653, 0.8315, 0.6085], ["Ga", 0.5021, 0.9985, 0.6091], ["Ga", 0.6658, 0.3321, 0.6088], ["Ga", 0.8365, 0.6705, 0.6078], ["Ga", 0.8324, 0.1686, 0.6095], ["N", 0.1693, 0.6682, 0.5936], ["N", 0.3353, 0.002, 0.5959], ["N", 0.1685, 0.168, 0.5938], ["N", 0.3363, 0.5024, 0.5961], ["N", 0.5017, 0.8337, 0.5941], ["N", 0.5032, 0.336, 0.5937], ["N", 0.6699, 0.6689, 0.5938], ["N", 0.8351, 0.0007, 0.5965], ["N", 0.6655, 0.1667, 0.5943], ["N", 0.835, 0.5005, 0.5961], ["N", 0.0029, 0.8357, 0.594], ["N", 0.0006, 0.3332, 0.595], ["Ga", 0.1672, 0.6669, 0.5521], ["Ga", 0.3339, 0.0003, 0.5529], ["Ga", 0.1668, 0.1668, 0.552], ["Ga", 0.3338, 0.5006, 0.5529], ["Ga", 0.5001, 0.8334, 0.5523], ["Ga", 0.5007, 0.3338, 0.552], ["Ga", 0.6671, 0.6672, 0.552], ["Ga", 0.8336, 0.0002, 0.5531], ["Ga", 0.6663, 0.1666, 0.5525], ["Ga", 0.8334, 0.4999, 0.5529], ["Ga", 0.0006, 0.8339, 0.5521], ["Ga", 0.9998, 0.3331, 0.5526], ["N", 0.0, 0.5, 0.5384], ["N", 0.1667, 0.8333, 0.5384], ["N", 0.0, 0.0, 0.5384], ["N", 0.1667, 0.3333, 0.5384], ["N", 0.3333, 0.6667, 0.5384], ["N", 0.3333, 0.1667, 0.5384], ["N", 0.5, 0.5, 0.5384], ["N", 0.6667, 0.8333, 0.5384], ["N", 0.5, 0.0, 0.5384], ["N", 0.6667, 0.3333, 0.5384], ["N", 0.8333, 0.6667, 0.5384], ["N", 0.8333, 0.1667, 0.5384], ["Ga", 0.0, 0.5, 0.496], ["Ga", 0.1667, 0.8333, 0.496], ["Ga", 0.0, 0.0, 0.496], ["Ga", 0.1667, 0.3333, 0.496], ["Ga", 0.3333, 0.6667, 0.496], ["Ga", 0.3333, 0.1667, 0.496], ["Ga", 0.5, 0.5, 0.496], ["Ga", 0.6667, 0.8333, 0.496], ["Ga", 0.5, 0.0, 0.496], ["Ga", 0.6667, 0.3333, 0.496], ["Ga", 0.8333, 0.6667, 0.496], ["Ga", 0.8333, 0.1667, 0.496], ["N", 0.1667, 0.6667, 0.4821], ["N", 0.3333, 1.0, 0.4821], ["N", 0.1667, 0.1667, 0.4821], ["N", 0.3333, 0.5, 0.4821], ["N", 0.5, 0.8333, 0.4821], ["N", 0.5, 0.3333, 0.4821], ["N", 0.6667, 0.6667, 0.4821], ["N", 0.8333, 1.0, 0.4821], ["N", 0.6667, 0.1667, 0.4821], ["N", 0.8333, 0.5, 0.4821], ["N", 0.0, 0.8333, 0.4821], ["N", 1.0, 0.3333, 0.4821], ["Ga", 0.1667, 0.6667, 0.4396], ["Ga", 0.3333, 1.0, 0.4396], ["Ga", 0.1667, 0.1667, 0.4396], ["Ga", 0.3333, 0.5, 0.4396], ["Ga", 0.5, 0.8333, 0.4396], ["Ga", 0.5, 0.3333, 0.4396], ["Ga", 0.6667, 0.6667, 0.4396], ["Ga", 0.8333, 1.0, 0.4396], ["Ga", 0.6667, 0.1667, 0.4396], ["Ga", 0.8333, 0.5, 0.4396], ["Ga", 0.0, 0.8333, 0.4396], ["Ga", 1.0, 0.3333, 0.4396], ["N", 0.0, 0.5, 0.4257], ["N", 0.1667, 0.8333, 0.4257], ["N", 0.0, 0.0, 0.4257], ["N", 0.1667, 0.3333, 0.4257], ["N", 0.3333, 0.6667, 0.4257], ["N", 0.3333, 0.1667, 0.4257], ["N", 0.5, 0.5, 0.4257], ["N", 0.6667, 0.8333, 0.4257], ["N", 0.5, 0.0, 0.4257], ["N", 0.6667, 0.3333, 0.4257], ["N", 0.8333, 0.6667, 0.4257], ["N", 0.8333, 0.1667, 0.4257], ["Ga", 0.0, 0.5, 0.3833], ["Ga", 0.1667, 0.8333, 0.3833], ["Ga", 0.0, 0.0, 0.3833], ["Ga", 0.1667, 0.3333, 0.3833], ["Ga", 0.3333, 0.6667, 0.3833], ["Ga", 0.3333, 0.1667, 0.3833], ["Ga", 0.5, 0.5, 0.3833], ["Ga", 0.6667, 0.8333, 0.3833], ["Ga", 0.5, 0.0, 0.3833], ["Ga", 0.6667, 0.3333, 0.3833], ["Ga", 0.8333, 0.6667, 0.3833], ["Ga", 0.8333, 0.1667, 0.3833], ["N", 0.1667, 0.6667, 0.3694], ["N", 0.3333, 1.0, 0.3694], ["N", 0.1667, 0.1667, 0.3694], ["N", 0.3333, 0.5, 0.3694], ["N", 0.5, 0.8333, 0.3694], ["N", 0.5, 0.3333, 0.3694], ["N", 0.6667, 0.6667, 0.3694], ["N", 0.8333, 1.0, 0.3694], ["N", 0.6667, 0.1667, 0.3694], ["N", 0.8333, 0.5, 0.3694], ["N", 0.0, 0.8333, 0.3694], ["N", 1.0, 0.3333, 0.3694], ["H", 0.3333, 1.0, 0.3473], ["H", 0.1667, 0.1667, 0.3473], ["H", 0.3333, 0.5, 0.3473], ["H", 0.5, 0.8333, 0.3473], ["H", 0.6667, 0.6667, 0.3473], ["H", 0.6667, 0.1667, 0.3473], ["H", 0.8333, 0.5, 0.3473], ["H", 0.0, 0.8333, 0.3473], ["H", 1.0, 0.3333, 0.3473], ["Ga", 0.9939, 0.4949, 0.0023], ["Ga", 0.1642, 0.8315, 0.0005], ["Ga", 0.0005, 0.9992, 0.0012], ["Ga", 0.1636, 0.3301, 0.9996], ["Ga", 0.3319, 0.6648, 0.0008], ["Ga", 0.3323, 0.1657, 0.0], ["Ga", 0.5, 0.5026, 0.9992], ["Ga", 0.6658, 0.8346, 0.0001], ["Ga", 0.4982, 0.9991, 0.9991], ["Ga", 0.6662, 0.3328, 0.0005], ["Ga", 0.8303, 0.6627, 0.0009], ["Ga", 0.8304, 0.1654, 0.9989], ["N", 0.1639, 0.6637, 0.0134], ["N", 0.3326, 0.9988, 0.014], ["N", 0.1679, 0.1671, 0.0142], ["N", 0.3318, 0.4977, 0.0133], ["N", 0.4979, 0.8332, 0.0139], ["N", 0.4986, 0.3349, 0.013], ["N", 0.6651, 0.6684, 0.0139], ["N", 0.8334, 0.0008, 0.0133], ["N", 0.6642, 0.1648, 0.0138], ["N", 0.8293, 0.4977, 0.0156], ["N", 0.9969, 0.8292, 0.0142], ["N", 0.9976, 0.3284, 0.0142], ["Ga", 0.1664, 0.6665, 0.0563], ["Ga", 0.3339, 0.0002, 0.0562], ["Ga", 0.1673, 0.1672, 0.0563], ["Ga", 0.3332, 0.4993, 0.056], ["Ga", 0.5, 0.834, 0.0562], ["Ga", 0.4998, 0.3337, 0.0559], ["Ga", 0.6664, 0.667, 0.0562], ["Ga", 0.8334, 0.0006, 0.056], ["Ga", 0.6664, 0.1663, 0.056], ["Ga", 0.8324, 0.4997, 0.0571], ["Ga", 0.9995, 0.8325, 0.0564], ["Ga", 0.9995, 0.3318, 0.0563], ["N", 0.0, 0.5, 0.0702], ["N", 0.1667, 0.8333, 0.0702], ["N", 0.0, 0.0, 0.0702], ["N", 0.1667, 0.3333, 0.0702], ["N", 0.3333, 0.6667, 0.0702], ["N", 0.3333, 0.1667, 0.0702], ["N", 0.5, 0.5, 0.0702], ["N", 0.6667, 0.8333, 0.0702], ["N", 0.5, 0.0, 0.0702], ["N", 0.6667, 0.3333, 0.0702], ["N", 0.8333, 0.6667, 0.0702], ["N", 0.8333, 0.1667, 0.0702], ["Ga", 0.0, 0.5, 0.1127], ["Ga", 0.1667, 0.8333, 0.1127], ["Ga", 0.0, 0.0, 0.1127], ["Ga", 0.1667, 0.3333, 0.1127], ["Ga", 0.3333, 0.6667, 0.1127], ["Ga", 0.3333, 0.1667, 0.1127], ["Ga", 0.5, 0.5, 0.1127], ["Ga", 0.6667, 0.8333, 0.1127], ["Ga", 0.5, 0.0, 0.1127], ["Ga", 0.6667, 0.3333, 0.1127], ["Ga", 0.8333, 0.6667, 0.1127], ["Ga", 0.8333, 0.1667, 0.1127], ["N", 0.1667, 0.6667, 0.1266], ["N", 0.3333, 1.0, 0.1266], ["N", 0.1667, 0.1667, 0.1266], ["N", 0.3333, 0.5, 0.1266], ["N", 0.5, 0.8333, 0.1266], ["N", 0.5, 0.3333, 0.1266], ["N", 0.6667, 0.6667, 0.1266], ["N", 0.8333, 1.0, 0.1266], ["N", 0.6667, 0.1667, 0.1266], ["N", 0.8333, 0.5, 0.1266], ["N", 0.0, 0.8333, 0.1266], ["N", 1.0, 0.3333, 0.1266], ["Ga", 0.1667, 0.6667, 0.169], ["Ga", 0.3333, 1.0, 0.169], ["Ga", 0.1667, 0.1667, 0.169], ["Ga", 0.3333, 0.5, 0.169], ["Ga", 0.5, 0.8333, 0.169], ["Ga", 0.5, 0.3333, 0.169], ["Ga", 0.6667, 0.6667, 0.169], ["Ga", 0.8333, 1.0, 0.169], ["Ga", 0.6667, 0.1667, 0.169], ["Ga", 0.8333, 0.5, 0.169], ["Ga", 0.0, 0.8333, 0.169], ["Ga", 1.0, 0.3333, 0.169], ["N", 0.0, 0.5, 0.1829], ["N", 0.1667, 0.8333, 0.1829], ["N", 0.0, 0.0, 0.1829], ["N", 0.1667, 0.3333, 0.1829], ["N", 0.3333, 0.6667, 0.1829], ["N", 0.3333, 0.1667, 0.1829], ["N", 0.5, 0.5, 0.1829], ["N", 0.6667, 0.8333, 0.1829], ["N", 0.5, 0.0, 0.1829], ["N", 0.6667, 0.3333, 0.1829], ["N", 0.8333, 0.6667, 0.1829], ["N", 0.8333, 0.1667, 0.1829], ["Ga", 0.0, 0.5, 0.2254], ["Ga", 0.1667, 0.8333, 0.2254], ["Ga", 0.0, 0.0, 0.2254], ["Ga", 0.1667, 0.3333, 0.2254], ["Ga", 0.3333, 0.6667, 0.2254], ["Ga", 0.3333, 0.1667, 0.2254], ["Ga", 0.5, 0.5, 0.2254], ["Ga", 0.6667, 0.8333, 0.2254], ["Ga", 0.5, 0.0, 0.2254], ["Ga", 0.6667, 0.3333, 0.2254], ["Ga", 0.8333, 0.6667, 0.2254], ["Ga", 0.8333, 0.1667, 0.2254], ["N", 0.1667, 0.6667, 0.2392], ["N", 0.3333, 1.0, 0.2392], ["N", 0.1667, 0.1667, 0.2392], ["N", 0.3333, 0.5, 0.2392], ["N", 0.5, 0.8333, 0.2392], ["N", 0.5, 0.3333, 0.2392], ["N", 0.6667, 0.6667, 0.2392], ["N", 0.8333, 1.0, 0.2392], ["N", 0.6667, 0.1667, 0.2392], ["N", 0.8333, 0.5, 0.2392], ["N", 0.0, 0.8333, 0.2392], ["N", 1.0, 0.3333, 0.2392], ["H", 0.3333, 1.0, 0.2614], ["H", 0.1667, 0.1667, 0.2614], ["H", 0.3333, 0.5, 0.2614], ["H", 0.5, 0.8333, 0.2614], ["H", 0.6667, 0.6667, 0.2614], ["H", 0.6667, 0.1667, 0.2614], ["H", 0.8333, 0.5, 0.2614], ["H", 0.0, 0.8333, 0.2614], ["H", 1.0, 0.3333, 0.2614], ["Ti", 0.159, 0.9862, 0.9422], ["Ti", 0.1516, 0.9807, 0.7566], ["O", 0.6399, 0.2446, 0.7578], ["O", 0.329, 0.1729, 0.7489], ["Ti", 0.1446, 0.3408, 0.9222], ["Ti", 0.2296, 0.5376, 0.7296], ["O", 0.0311, 0.9973, 0.9626], ["O", 0.1522, 0.3621, 0.7478], ["O", 0.3328, 0.1444, 0.9597], ["Ti", 0.5008, 0.3396, 0.6698], ["O", 0.6809, 0.4666, 0.8582], ["Ti", 0.1571, 0.8528, 0.884], ["O", 0.5433, 0.997, 0.7557], ["O", 0.4671, 0.4753, 0.7627], ["O", 0.1306, 0.7179, 0.8153], ["O", 0.3462, 0.7646, 0.6994], ["O", 0.8027, 0.4528, 0.9124], ["O", 0.7981, 0.6193, 0.9621], ["Ti", 0.741, 0.6489, 0.7879], ["O", 0.6297, 0.0117, 0.8502], ["Ti", 0.4737, 0.1401, 0.934], ["O", 0.7332, 0.2494, 0.8134], ["O", 0.3218, 0.5003, 0.9141], ["O", 0.4977, 0.8132, 0.9172], ["O", 0.5946, 0.7469, 0.6995], ["O", 0.0488, 0.7177, 0.6947], ["O", 0.9865, 0.4322, 0.7993], ["O", 0.3633, 0.5103, 0.7117], ["O", 0.0535, 0.1885, 0.7], ["Ti", 0.6652, 0.4998, 0.9395], ["O", 0.6103, 0.5219, 0.6986], ["O", 0.151, 0.3214, 0.9599], ["O", 0.8037, 0.1754, 0.6481], ["O", 0.1447, 0.8093, 0.6479], ["O", 0.8722, 0.2445, 0.7558], ["Ti", 0.8291, 0.3252, 0.9401], ["O", 0.6748, 0.6138, 0.9093], ["O", 0.9614, 0.6697, 0.8764], ["O", 0.0646, 0.9228, 0.9072], ["O", 0.7422, 0.4842, 0.7962], ["Ti", 0.4532, 0.64, 0.935], ["O", 0.031, 0.797, 0.7496], ["O", 0.3477, 0.2155, 0.647], ["Ti", 0.0754, 0.8458, 0.8173], ["O", 0.3391, 0.6639, 0.9605], ["O", 0.1613, 0.3066, 0.6477], ["Ti", 0.9322, 0.0176, 0.886], ["O", 0.1731, 0.8426, 0.9604], ["O", 0.9177, 0.1133, 0.8552], ["O", 0.8294, 0.8261, 0.8703], ["O", 0.3139, 0.9664, 0.7403], ["Zn", 0.309, 0.805, 0.936], ["Ti", 0.442, 0.5937, 0.7864], ["Ti", 0.8285, 0.3644, 0.7747], ["O", 0.3244, 0.9983, 0.9147], ["O", 0.0435, 0.5258, 0.6475], ["Ti", 0.1308, 0.5549, 0.8196], ["O", 0.6315, 0.7942, 0.6482], ["O", 0.5035, 0.182, 0.6922], ["O", 0.1087, 0.9235, 0.8526], ["O", 0.5152, 0.985, 0.6488], ["Ti", 0.6304, 0.3388, 0.8225], ["O", 0.6015, 0.9969, 0.6975], ["O", 0.7659, 0.25, 0.7035], ["Ti", 0.6977, 0.1166, 0.7326], ["O", 0.3193, 0.885, 0.8641], ["O", 0.6554, 0.8479, 0.9602], ["Ti", 0.6685, 0.1632, 0.6712], ["O", 0.0448, 0.0097, 0.6484], ["O", 0.6539, 0.3242, 0.96], ["O", 0.4326, 0.9971, 0.8053], ["O", 0.335, 0.2709, 0.6974], ["O", 0.8444, 0.7081, 0.6473], ["O", 0.1863, 0.9936, 0.7942], ["Ti", 0.0127, 0.5357, 0.891], ["Ti", 0.6526, 0.9704, 0.9346], ["O", 0.6389, 0.1612, 0.9146], ["Ti", 0.7835, 0.6519, 0.8769], ["Ti", 0.6514, 0.3113, 0.8865], ["Ti", 0.5447, 0.6031, 0.7258], ["O", 0.1024, 0.5289, 0.7046], ["O", 0.0888, 0.5141, 0.8587], ["Ti", 0.1635, 0.1816, 0.6705], ["O", 0.7961, 0.003, 0.9094], ["O", 0.9409, 0.4489, 0.9647], ["Ti", 0.4999, 0.8374, 0.6747], ["O", 0.5231, 0.31, 0.9132], ["O", 0.3329, 0.699, 0.6485], ["O", 0.7963, 0.1567, 0.9586], ["O", 0.6031, 0.6561, 0.8076], ["O", 0.0007, 0.3832, 0.9151], ["O", 0.2886, 0.5509, 0.8081], ["O", 0.8094, 0.3008, 0.8704], ["Ti", 0.0399, 0.6483, 0.7328], ["O", 0.8574, 0.8089, 0.6936], ["O", 0.484, 0.2529, 0.8006], ["Ti", 0.9918, 0.1819, 0.7361], ["Ti", 0.4661, 0.1102, 0.7721], ["Zn", 0.3118, 0.3323, 0.7395], ["Ti", 0.0165, 0.843, 0.6721], ["Ti", 0.7917, 0.1707, 0.8454], ["O", 0.7188, 0.7035, 0.7512], ["Ti", 0.1628, 0.6594, 0.67], ["O", 0.8068, 0.029, 0.731], ["O", 0.1926, 0.662, 0.7522], ["O", 0.4988, 0.9995, 0.9583], ["Zn", 0.3877, 0.8297, 0.7408], ["O", 0.5316, 0.1962, 0.856], ["O", 0.1571, 0.6942, 0.9068], ["Ti", 0.3391, 0.103, 0.7103], ["O", 0.8945, 0.7783, 0.8062], ["O", 0.6352, 0.3074, 0.649], ["O", 0.1637, 0.0003, 0.6946], ["O", 0.0901, 0.177, 0.9043], ["Ti", 0.6872, 0.6835, 0.6708], ["O", 0.5166, 0.5252, 0.9582], ["O", 0.4417, 0.6878, 0.7538], ["O", 0.0317, 0.0506, 0.7514], ["Ti", 0.4651, 0.0105, 0.8434], ["O", 0.8883, 0.5041, 0.7477], ["O", 0.5495, 0.5073, 0.6474], ["Zn", 0.841, 0.8756, 0.731]]}, "definitions": "The barrier for holes is the channel's valence edge less the insulator's, and that for electrons is the insulator's conduction edge less the channel's. By our own rule, the glass's valence edge passes over one filled level for every 20 anions, which in oxides usually puts it 0.2 to 0.7 eV under the highest, and with nitrogen can put it further. Its conduction edge passes over up to as many empty levels that are spread over fewer than ten atoms.", "run_times": ["r²SCAN and HSE06 on the channel's crystal (4 atoms): 11 s on 16 vCPUs (Intel Xeon).", "melt, quench and vibrations of the glass with PET-MAD, 6 runs (107 atoms): 1,972 to 2,102 s each on 4 vCPUs (AMD EPYC).", "r²SCAN relaxation of the glass in the DFT code, 6 runs (107 atoms): 187 to 1,146 s each on 16 vCPUs (AMD EPYC, Intel Xeon).", "levels of the glass in the DFT code, once with HSE06 and twice with dielectric-dependent PBE0, 6 runs (107 atoms): 438 to 674 s each on 16 vCPUs (AMD EPYC, Intel Xeon).", "melt and quench of the insulator on the channel with PET-MAD, 10 runs (290 atoms): 665 to 1,755 s each on 16 vCPUs (AMD EPYC, Intel Xeon).", "r²SCAN relaxation of the stack in the DFT code, 10 runs (380 atoms): 448 to 1,219 s each on 16 vCPUs (AMD EPYC, Intel Xeon)."]}